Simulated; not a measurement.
{"formula": "MoSeS", "space_group": "P-3m1", "property": "point defect", "of": {"defect": "Nb on Mo's site"}, "method": {"name": "r²SCAN+rVV10 supercell at one k-point, searched from several starting structures in PBEsol, corrected for its size, and set against HSE06's band edges", "program": "VASP 6.6.1, with our DFT code for the band edges and the permittivity, and pydefect 0.10.1 for the correction", "known_error": "Twenty-four acceptors' levels were 0.26 eV from measured ones on average, and mostly too deep; formation energies were 0.5 eV off for Schottky and Frenkel pairs, nearly all in halides, and a like calculation of neutral oxygen vacancies was 0.8 eV off."}, "notes": ["Charges from +1 to −1 were calculated, in a supercell of 54 atoms whose images lie 9.7 Å apart. There, at one mean-value k-point, away from Γ, VASP relaxed eleven defect structures with PBEsol, and then, with r²SCAN+rVV10, the best at each charge that the defect held. A relaxation stops, often at its first step in the second functional, once it is predicted to gain under 4 meV more in the first or 8 meV in the second, and that gain is counted. One that runs out of steps may have up to 50 meV left. The size correction (after Kumagai and Oba) uses a static permittivity of 6.3 to 15.8 by axis.", "Each charge's spin was chosen at a k-point that splits degenerate levels, and in PBEsol unless another came close there, so a higher one may be the true one. Only the nearest neighbours are listed, so longer bonds may be left out."], "caution": "Some of these results are doubtful; see the notes after them.", "structure": {"cell": {"a": 3.238, "c": 12.775}, "sites": [["Mo", "2d", "1/3", "2/3", 0.2401], ["Se", "2d", "1/3", "2/3", 0.6276], ["S", "2d", "1/3", "2/3", 0.8791]], "relaxed_in": "r²SCAN+rVV10", "starting_structure": "a calculated one from the Open Quantum Materials Database"}, "values": {"host_band_gap_eV": 1.26, "stable_charges": [0, -1], "further_charges_may_be_stable": true, "transition_levels": [{"charges": "0/-1", "above_valence_band_eV": 0.09, "below_conduction_band_eV": 1.17, "kind": "shallow acceptor"}], "formation_energy_with_fermi_level_at_valence_band_top_eV": {"0": 0.3, "-1": 0.39}, "formation_energy_with_fermi_level_in_mid_gap_eV": -0.24, "growth_for_these_energies": {"favours_the_defect": "most", "chemical_potentials_from_elements_at_0_K_eV": {"Nb": -2.68, "Mo": -1.92}, "in_equilibrium_with": ["the phases into which the crystal would decompose, in its place", "solid MoS₂ from the Materials Project", "solid Mo₃Se₄S₂ from our own calculations", "solid Nb₃S₅ from the Materials Project", "solid NbSe₃ from the Materials Project"]}}, "ground_state": {"method": "r²SCAN+rVV10", "program": "our DFT code", "energy_above_hull_meV_per_atom": 10, "magnetic_order": "none"}, "notes_on_the_results": {"notes": ["Aligned by the mean electrostatic potential, HSE06's valence-band top lies 0.25 eV below r²SCAN+rVV10's, and its conduction-band bottom 0.18 eV above r²SCAN+rVV10's, whose gap is 0.83 eV with the supercell's settings. Unless it is said below, a deep level stays put while those edges move, so its depth changes by that edge's shift.", "The level (0/−1) is shallow: no deeper state of its hole was found by a search that began in PBEsol, and a hydrogen-like model with a calculated band mass of 0.9 free-electron masses binds it by roughly 0.091 eV.", "At a charge of −1, it has 3 S at 2.46 Å and 3 Se at 2.57 Å, where Mo had 3 S at 2.41 Å and 3 Se at 2.52 Å.", "These energies put the crystal 10 meV per atom above its competing phases of other formulas, which is within the functional's error, so it is taken as level with them, which narrows the chemical potentials' range or fixes them.", "Where Nb has a partly filled d or f shell, its levels are less sure, since r²SCAN misplaces such a shell. At a charge of +1 the defect misses being stable only because an empty level with a wide orbital is taken to move with the valence-band top. If that level is really the defect's own, the defect may turn positive in the gap after all.", "With the Fermi level at the valence-band top, the formation energy is 0.47 eV at a charge of +1. By these runs that charge is never stable, and in a larger cell the defect may not keep it.", "With the Fermi level less than 0.88 eV below the conduction-band bottom its energy is below zero, so it would form until it had pushed the Fermi level back.", "The remaining notes are on the crystal's structure and ground state.", "At its size, the gap in r²SCAN+rVV10 is typically 20 to 40% too narrow, by our tests, and can be under half the real one."]}, "run_times": {"this_property": ["Our DFT code, r²SCAN single point, 2 runs (6 atoms): 5 s (98 k-points) and 9 s (432 k-points) on 4 vCPUs.", "Our DFT code, r²SCAN single point with band energies, 3 runs (6 atoms, 225 k-points): from 5 s (bands at 21 k-points) to 13 s (bands at 179 k-points) on 4 vCPUs (AMD EPYC), summing to 26 s.", "Our DFT code, HSE06 single point with band energies (6 atoms, 225 k-points, bands at 1 k-point): 59 s on 16 vCPUs (AMD EPYC).", "Our DFT code, HSE06 single point (6 atoms, 225 k-points): 38 s on 16 vCPUs (AMD EPYC).", "Our DFT code, r²SCAN single point with band energies (6 atoms, 225 k-points, bands at 4 k-points): 6 s on 4 vCPUs (AMD EPYC).", "Our DFT code, r²SCAN DFPT Γ-point phonons, permittivity and Born charges with their ground state (6 atoms, 225 k-points, further k-points of its own for the field's response): 25 s on 16 vCPUs (AMD EPYC).", "pydefect, finite-size charge corrections, 11 runs: 2 s each on 4 vCPUs (Intel Xeon), summing to 22 s.", "Its runs, timed or not, include those on the perfect crystal, and any on an element, but not those behind its hull of competing phases."]}}